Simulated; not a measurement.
{"formula": "Sr2UO4", "space_group": "Pbam", "property": "magnetic ground state among collinear orders", "method": {"name": "r²SCAN+U (U = 1 eV on uranium)", "program": "dft", "known_error": "On oxides and halides of Ce and uranium we have tested it on only two measured magnets, which are too few to give its error."}, "notes": ["The moments are spins alone, and a site's is that within a sphere whose radius is about 0.4 of its atom's shortest bond.", "A label such as O2 counts that element's sites, in the structure's order.", "The values with spin–orbit coupling rest on a further run, with no atom moved and the spins started along c. All the others leave it out. A small change in an actinide's spin doesn't show that the coupling matters little.", "The moments on uranium are the spins alone, without the orbital moment, which opposes the spin and is usually as large or larger. The real moments on uranium, and their order, may be quite different, or they may vanish.", "In our tests on UO₂, CeO₂ and CeF₃, the gap in r²SCAN+U was about 1 to 3 eV too narrow (against the measured gaps in Chen and Kaltsoyannis, J. Phys. Chem. C 126, 11426, 2022; Lukens et al., Chemical Science, 2023; and Itoh et al., Journal of Luminescence, 2009).", "With spin–orbit coupling a gap in r²SCAN+U is usually too narrow, so it needn't be nearer the real one than the gap without."], "caution": "Some of these results are doubtful; see the notes after them.", "values": {"magnetic_order": "antiferromagnetic", "kind_of_order_is_decided_in_this_method": true, "net_moment_μB_per_formula_unit": 0.0, "site_moments_μB": {"U": [1.62, -1.62], "O2": [0.04, -0.04]}, "with_spin_orbit": {"sizes_of_spin_moments_μB": {"U": 1.52}}, "without_it_on_the_same_k_points": {"sizes_of_spin_moments_μB": {"U": 1.62}}, "list_of_orders": [{"order": "the ground state's order (spins opposed in none of the U–U pairs at 3.64 Å, half at 6.01 Å and all at 6.13 Å)", "energy_meV_per_magnetic_atom": -0.7}, {"order": "parallel spins", "energy_meV_per_magnetic_atom": 0}, {"order": "spins opposed in none of the U–U pairs at 3.64 Å, half at 6.01 Å and none at 6.13 Å", "energy_meV_per_magnetic_atom": 0.1}, {"order": "spins opposed in none of the U–U pairs at 3.64 Å, all at 6.01 Å and none at 6.13 Å", "energy_meV_per_magnetic_atom": 0.2}, {"order": "spins opposed in all of the U–U pairs at 3.64 Å, none at 6.01 Å and none at 6.13 Å", "energy_meV_per_magnetic_atom": 8.6}]}, "structure": {"cell": {"a": 6.128, "b": 10.337, "c": 3.636}, "sites": [["Sr", "4g", 0.0633, 0.3212, 0], ["U", "2b", 0, 0, 0.5], ["O", "4g", 0.2274, 0.0449, 0], ["O", "4h", 0.1428, 0.8067, 0.5]], "relaxed_in": "r²SCAN+U (U = 1 eV on uranium)", "starting_structure": "a calculated one from the Alexandria database"}, "ground_state": {"method": "r²SCAN+U", "program": "dft", "energy_above_hull_meV_per_atom": 0}, "notes_on_the_results": {"notes": ["By their coarse meshes of k-points, the list's energies can be several meV off.", "Spins are parallel out to 3.64 Å, and opposed in half of the U–U pairs at 6.01 Å and in all at 6.13 Å. The spins form (100) layers 3.1 Å apart, two up and two down.", "This is the lowest state found from ten collinear starts. The list's distances and energies, per U, are from rougher runs with fewer k-points, on the structure relaxed from parallel spins. With the full k-points, and relaxed only where that promised a gain, this state lies 0.6 meV per U below parallel spins. Relaxing this order promised next to no gain, so its structure is the one to which the parallel start relaxed. The list leaves out further states, from +4.2 up.", "The electrons with a U may settle in several states, and this is the lowest that a search found in this cell."]}}